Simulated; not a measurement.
{"formula": "SrZnOS", "space_group": "Pca2_1", "property": "effective masses", "method": {"name": "r²SCAN without spin–orbit coupling or phonons, as the bare bands' conductivity masses, averaged over each edge's carriers at 300 K", "program": "The DFT code and BoltzTraP2 26.3.1", "known_error": "In our tests against HSE06 with spin–orbit coupling, r²SCAN's mean masses were 8% off for the electrons of 12 semiconductors and 13% off for the holes of nine, which were mostly too light."}, "notes": ["A carrier's mass is the harmonic mean over directions.", "The distance to the next band is the least at one k-point, among the states within 0.1 eV of the edge.", "The remaining notes are on the crystal's structure and ground state.", "The gap in r²SCAN is typically 20 to 30% too narrow, by our tests."], "structure": {"cell": {"a": 6.036, "b": 8.904, "c": 5.818}, "sites": [["Sr", "4a", 0.0027, 0.179, 0], ["Zn", "4a", 0.0966, 0.5731, 0.0677], ["O", "4a", 0.1089, 0.5619, 0.4135], ["S", "4a", 0.0013, 0.1667, 0.5012]], "relaxed_in": "r²SCAN", "starting_structure": "a calculated one from the Open Quantum Materials Database"}, "values": {"electron_mass_mₑ": 0.33, "electron_masses_by_direction_mₑ": {"along b": 0.26, "along c": 0.37, "along a": 0.39}, "electron_density_of_states_mass_mₑ": 0.33, "effective_density_of_conduction_states_at_300_K_per_cm3": 4.7e+18, "conduction_bottom_at": "Γ", "distance_to_the_next_conduction_band_eV": 0.53, "hole_mass_mₑ": 1.5, "hole_masses_by_direction_mₑ": {"along a": 1.0, "along b": 1.8, "along c": 2.0}, "hole_density_of_states_mass_mₑ": 1.6, "effective_density_of_valence_states_at_300_K_per_cm3": 4.9e+19, "valence_top_at": "Γ", "distance_to_the_next_valence_band_eV": 0.0}, "ground_state": {"method": "r²SCAN", "program": "dft", "energy_above_hull_meV_per_atom": 35, "magnetic_order": "none"}, "notes_on_the_results": {"notes": ["The remaining notes are on the crystal's structure and ground state.", "The crystal lies 35 meV per atom above another structure of this formula, one from OQMD in space group P6_3mc."]}, "run_times": {"this_property": ["r²SCAN single point with band energies, 6 runs (16 atoms, 36 k-points): from 9 s (bands at 42 k-points) to 45 s (bands at 149 k-points) on 16 vCPUs, summing to 2.9 min.", "BoltzTraP2, band interpolation and Boltzmann transport (16 atoms, 7 bands, 442 irreducible k-points): 18 s on 4 vCPUs (AMD EPYC).", "Together these used 47 vCPU-minutes."]}}